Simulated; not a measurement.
{"formula": "BaCu(CO3)F2", "space_group": "P6_3/m", "property": "magnetic ground state among collinear orders", "method": {"name": "r²SCAN+U (U = 3 eV on Cu)", "program": "dft", "known_error": "It can choose the wrong order, or give one to a crystal that really has none, and on three antiferromagnets of divalent Cu in our tests, r²SCAN with a U made the strongest coupling 1.3 to 1.9 times the measured one. Its competing phases and elements may have used one too. Put on one zero, their energies agreed within 0.13 meV per atom in nine of ten, but about one magnetic run in fifty ended in another state."}, "notes": ["The moments are spins alone, and a site's is that within a sphere whose radius is about 0.4 of its atom's shortest bond.", "In our tests on ten oxides and oxychlorides of divalent Cu, the gap in r²SCAN with a U missed measured ones by 0.4 eV on average, and was from 1.0 too narrow to 0.4 too wide."], "caution": "Some of these results are doubtful; see the notes after them.", "values": {"magnetic_order": "ferromagnetic", "kind_of_order_is_decided_in_this_method": false, "net_moment_μB_per_formula_unit": 1.0, "magnetisation_T": 0.12, "site_moments_μB": {"Cu": 0.76, "F": 0.06}, "list_of_orders": [{"order": "parallel spins", "energy_meV_per_magnetic_atom": 0}, {"order": "spins opposed in none of the Cu–Cu pairs at 4.91 Å, half at 5.53 Å and half at 7.39 Å", "energy_meV_per_magnetic_atom": 0.0}, {"order": "spins opposed in none of the Cu–Cu pairs at 4.91 Å, all at 5.53 Å and all at 7.39 Å", "energy_meV_per_magnetic_atom": 0.1}, {"order": "spins opposed in 2/3 of the Cu–Cu pairs at 4.91 Å, 1/3 at 5.53 Å and 2/3 at 7.39 Å", "energy_meV_per_magnetic_atom": 1.4}]}, "structure": {"cell": {"a": 4.91, "c": 9.49}, "sites": [["Ba", "2b", 0, 0, 0], ["Cu", "2c", "1/3", "2/3", 0.25], ["C", "2d", "2/3", "1/3", 0.25], ["O", "6h", 0.3801, 0.108, 0.25], ["F", "4f", "1/3", "2/3", 0.0503]], "relaxed_in": "r²SCAN+U (U = 3 eV on Cu)", "starting_structure": "a calculated one from the Open Quantum Materials Database"}, "ground_state": {"method": "r²SCAN+U", "program": "dft", "energy_above_hull_meV_per_atom": 0}, "notes_on_the_results": {"notes": ["By their coarse meshes of k-points, the list's energies can be several meV off.", "The magnetic order is undecided, since the lowest states are too close to rank with confidence. One of them has opposed spins and no net moment, and the values are for another.", "This is the lowest state found from eight collinear starts. The list's distances and energies, per Cu, are from rougher runs with fewer k-points, on the structure relaxed from parallel spins. In the rougher runs, an opposed order at +1.4 meV per Cu has a gap in r²SCAN+U that is 0.12 eV wider than parallel spins'. The list leaves out further states, from +1.4 up.", "The electrons with a U may settle in several states, and this is the lowest that a search found in this cell."]}}